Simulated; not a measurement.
{"formula": "MgCdSe2", "space_group": "P3m1", "property": "effective masses", "method": {"name": "r²SCAN+rVV10 without spin–orbit coupling or phonons, as the bare bands' conductivity masses, averaged over each edge's carriers at 300 K", "program": "The DFT code and BoltzTraP2 26.3.1", "known_error": "In our tests against HSE06 with spin–orbit coupling, r²SCAN's mean masses were 8% off for the electrons of 12 semiconductors and 13% off for the holes of nine, which were mostly too light."}, "notes": ["A carrier's mass is the harmonic mean over directions.", "The distance to the next band is the least at one k-point, among the states within 0.1 eV of the edge.", "Spin–orbit coupling splits a degenerate valence top, and can make the holes' density-of-states mass lighter.", "The remaining notes are on the crystal's structure and ground state.", "The gap in r²SCAN+rVV10 is typically 20 to 30% too narrow, by our tests."], "caution": "The crystal's structure or ground state is in some doubt; see the notes after the results.", "values": {"electron_mass_mₑ": 0.14, "electron_masses_by_direction_mₑ": {"in the ab plane": 0.15, "along c": 0.13}, "electron_density_of_states_mass_mₑ": 0.14, "effective_density_of_conduction_states_at_300_K_per_cm3": 1.3e+18, "conduction_bottom_at": "Γ", "distance_to_the_next_conduction_band_eV": 2.89, "hole_mass_mₑ": 1.7, "hole_masses_by_direction_mₑ": {"in the ab plane": 1.8, "along c": 1.7}, "hole_density_of_states_mass_mₑ": 3.6, "effective_density_of_valence_states_at_300_K_per_cm3": 1.7e+20, "valence_top_at": "Γ", "distance_to_the_next_valence_band_eV": 0.0}, "structure": {"cell": {"a": 4.071, "c": 6.84}, "sites": [["Mg", "1a", 0, 0, 0], ["Cd", "1b", "1/3", "2/3", 0.4689], ["Se", "1b", "1/3", "2/3", 0.8419], ["Se", "1c", "2/3", "1/3", 0.2776]], "relaxed_in": "r²SCAN+rVV10", "starting_structure": "a calculated one from the Alexandria database"}, "ground_state": {"method": "r²SCAN+rVV10", "program": "dft", "energy_above_hull_meV_per_atom": 72, "magnetic_order": "none"}, "notes_on_the_results": {"notes": ["Two bands meet at the valence top, to within 5 meV.", "The remaining notes are on the crystal's structure and ground state.", "Another structure of this formula, one built by analogy in space group P-4m2, lies 58 meV per atom below the crystal."]}, "run_times": {"this_property": ["r²SCAN+rVV10 single point with band energies, 5 runs (4 atoms, 144 k-points): from 9 s (bands at 72 k-points) to 15 s (bands at 320 k-points) on 4 vCPUs (AMD EPYC), summing to 59 s.", "BoltzTraP2, band interpolation and Boltzmann transport (4 atoms, 5 bands, 492 irreducible k-points): 9 s on 4 vCPUs (AMD EPYC).", "Together these used 4.5 vCPU-minutes."]}}